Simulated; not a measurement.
{"formula": "HfZr2Ni3PdAs4", "space_group": "Pm", "property": "band gap", "method": {"name": "HSE06, without phonons or spin–orbit coupling, but for the values that name the coupling", "program": "dft", "known_error": "In our tests HSE06 closed several narrow gaps, of up to 0.3 eV, and an optical one of 0.75 eV. A zero can also be false where the real crystal has a lower symmetry."}, "values": {"band_gap_eV": 0.0, "band_gap_with_spin_orbit_eV": 0.0}, "structure": {"cell": {"a": 6.523, "b": 3.83, "c": 7.323, "beta": 89.97}, "sites": [["Hf", "1a", 0, 0, 0], ["Zr", "1a", 0.4863, 0, 0.8749], ["Zr", "1b", 0.5463, 0.5, 0.4911], ["Ni", "1a", 0.3939, 0, 0.2428], ["Ni", "1b", 0.1769, 0.5, 0.7465], ["Ni", "1b", 0.6415, 0.5, 0.1254], ["Pd", "1a", 0.8793, 0, 0.6132], ["As", "1a", 0.2597, 0, 0.5549], ["As", "1a", 0.7704, 0, 0.2882], ["As", "1b", 0.2709, 0.5, 0.0833], ["As", "1b", 0.7811, 0.5, 0.8197]], "relaxed_in": "r²SCAN", "starting_structure": "a calculated one from the Open Quantum Materials Database"}, "ground_state": {"method": "r²SCAN", "program": "dft", "energy_above_hull_meV_per_atom": 41, "band_gap_eV": 0.0, "band_gap_with_spin_orbit_eV": 0.0, "magnetic_order": "none"}, "notes_on_the_results": {"notes": ["The valence and conduction bands overlap, by at least 0.46 eV.", "When HSE06 is made self-consistent with spin–orbit coupling, any gap is still under 0.05 eV."]}, "run_times": {"this_property": ["HSE06 single point with band energies (11 atoms, 105 k-points, bands at 17 k-points): 59 s on 16 vCPUs (AMD EPYC).", "HSE06+SOC single point with band energies (11 atoms, 105 k-points, bands at 5 k-points): 5.6 min on 32 vCPUs (AMD EPYC).", "Together these used 3.2 vCPU-hours."]}}